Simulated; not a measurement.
{"subject": "a clean grain boundary", "material": "Cu (fcc)", "boundary": "Σ9 (11 11 -1)/(-1-11)[1-10] asymmetric tilt boundary", "method": "Plane-wave PAW DFT in our DFT code, at 0 K, without vibrations or spin–orbit coupling. The cell is a periodic bicrystal of 155 atoms, with two equivalent boundaries about 18 Å apart. r²SCAN relaxed its atoms (to 0.01 eV/Å, from a shaken start in place of the program's test for saddles) and its third vector, with the other two held at r²SCAN's bulk lattice. The boundary's energy is the bicrystal's excess over the perfect crystal, on the same k-points in the plane. The work of separation is the energy to part one boundary into two faces in the same repeat, so it has no plastic work and no larger reconstruction. The faces are as the cut leaves them, and may keep part of the boundary. r²SCAN relaxed the faces on a coarser mesh, and their energy is on the bicrystal's. The values in PBEsol and RPBE are single points on r²SCAN's structures, scaled evenly to each method's own bulk volume. The bicrystal's mesh has 72 k-points, a Gaussian smearing of 0.15 eV is extrapolated to none, and the smooth cutoff's middle is 450 eV in r²SCAN, 450 eV in PBEsol and 450 eV in RPBE. The search for lower electronic states was on for these energies.", "search": "Potentials only proposed the structures. 2,503 trials, many with annealing, varied the grains' slide and the boundary's number of atoms, in one coincidence cell alone. Most ran on the learned potential NEP89, and the learned potential PET-MAD ranked the best. The first two searches, which were independent, ended on the same energy. r²SCAN relaxed 5 candidates, and this is the lowest that ended soundly, or the simplest within 0.003 J/m² plus 0.7% of it. The cut is the weakest that the potential found among 102 flat and wavy ones.", "lab_check": "This sort missed its lab check, of clean boundaries in metals. The median of three of our higher-energy boundaries stood for a polycrystal. The energies were measured hot, and ours are at 0 K. Works of separation are unchecked.", "our_tests": "These are of samples from all our crystals. Of 62 boundaries searched again, about three times as long and from other seeds, 4 fell by 3 to 5% in energy and no other by over 1%. In 30, grains 1.7 times as thick changed the energy by 1.3% on average (at most 6.5%), and the excess volume by 0.03 Å (10% of its mean). Relaxing 13 again, with no symmetry and the program's own tolerances and test for saddles, left 12 within 0.5%, while one grain of the other transformed. On six, VASP's r²SCAN was within 3% of our DFT code's in the work of separation, and in the energy within 4%, or 0.003 J/m² for a twin of 0.02.", "geometry": {"disorientation_deg": 38.9, "lower_grain's_directions": {"x": "[1-10]", "y": "[-1 -1 -22]"}, "r²SCAN_lattice_constants_A": [3.576, 3.576, 3.576], "in_series": ["the misorientation of the (114) twin, on other planes through [1-10], at 74.2° (the plane's inclination to (114))"]}, "boundary_energy_J_m2": {"r²SCAN": 0.891, "PBEsol": 0.933, "RPBE": 0.722}, "work_of_separation_J_m2": {"r²SCAN": 2.54, "PBEsol": 2.66, "RPBE": 1.75}, "agreement": "The methods agree on the sign of the boundary's energy, and span 24% of r²SCAN's value. The methods agree on the sign of the work of separation, and span 36% of r²SCAN's value.", "r²SCAN_plain_faces": {"about": "r²SCAN relaxed the perfect crystal's slab, 14 Å thick or more and in its smallest repeat, at the flat cut on this plane that the potential found weakest. Where the grains' planes differ, it's the mean of their two slabs. The work to those faces is the work of that cleaving less the boundary's energy.", "work_of_cleaving_the_perfect_crystal_J_m2": 3.4, "work_of_separation_to_those_faces_J_m2": 2.51}, "r²SCAN_form": {"about": "A bond joins atoms within 3.05 Å. An atom is disturbed if its nearest shells, of twelve or more atoms, lie, as a root mean square, over a tenth of the shortest bond from their places in either grain. A hole's radius is the distance from its middle to the nearest nucleus. Counts are for one boundary.", "excess_volume_A3_per_A2": 0.27, "repeat_in_coincidence_cells": 1, "repeat's_area_A2": 49.8, "the_boundary's_plane_is": "no mirror or glide plane", "disturbed_atoms_per_nm2": 42.1, "net_bonds_missing_per_nm2": 20.1, "bonds_cut_in_separation_per_nm2": 42.1, "shortest_distances_A": {"bicrystal": {"Cu–Cu": 2.32}, "bulk": {"Cu–Cu": 2.53}}, "roomiest_hole's_radius_A": {"bicrystal": 1.96, "bulk": 1.79}}, "r²SCAN_sites": {"about": "The 12 most disturbed of the boundary's unlike sites, and then the bulk's.", "columns": ["element", "height_over_the_boundary_A", "in_each_repeat", "bonds", "shortest_bond_A", "mean_bond_A", "voronoi_volume_A3", "bader_charge_e"], "rows": [["Cu", -0.23, 1, 10, 2.39, 2.47, 11.6, -0.05], ["Cu", -0.52, 1, 10, 2.44, 2.49, 12.0, -0.04], ["Cu", -0.29, 1, 11, 2.42, 2.52, 11.8, -0.03], ["Cu", -0.28, 1, 10, 2.32, 2.46, 11.4, -0.06], ["Cu", -0.74, 1, 11, 2.37, 2.56, 12.4, 0.0], ["Cu", -0.67, 1, 11, 2.43, 2.56, 12.3, 0.02], ["Cu", 1.57, 1, 12, 2.44, 2.54, 11.6, -0.01], ["Cu", 1.65, 1, 10, 2.34, 2.52, 12.5, 0.04], ["Cu", 1.8, 1, 11, 2.41, 2.48, 11.2, -0.04], ["Cu", 1.46, 1, 10, 2.37, 2.51, 12.5, -0.01], ["Cu", 1.44, 1, 13, 2.47, 2.64, 12.4, 0.05], ["Cu", -2.35, 1, 11, 2.43, 2.47, 11.1, -0.04], ["Cu", "bulk", null, 12, 2.53, 2.53, 11.4, 0.0]]}, "r²SCAN_other_forms": [{"repeat_in_coincidence_cells": 1, "boundary_energy_J_m2": 0.884, "excess_volume_A3_per_A2": 0.26}, {"repeat_in_coincidence_cells": 1, "boundary_energy_J_m2": 0.899, "excess_volume_A3_per_A2": 0.25}], "r²SCAN_structure": {"about": "The relaxed bicrystal, in Cartesian Å. One boundary lies at z = 18.05, and the other at about 0.", "cell": [[2.528, 0.0, 0.0], [-1.264, 19.707, 0.0], [0.0, -4.973, 36.092]], "atoms": ["Cu 1.26 2.55 0.02", "Cu 1.26 8.83 0.17", "Cu 1.26 6.23 0.24", "Cu 1.26 12.84 0.78", "Cu 1.26 16.58 0.82", "Cu 0.00 0.59 1.01", "Cu 0.00 4.26 1.29", "Cu 0.00 7.61 1.86", "Cu 0.00 11.09 2.10", "Cu 0.00 14.71 2.13", "Cu 0.00 18.36 2.22", "Cu 1.26 2.28 2.46", "Cu 1.26 5.73 2.85", "Cu 1.26 9.27 3.16", "Cu 1.26 12.88 3.32", "Cu 1.26 16.50 3.40", "Cu 0.00 0.37 3.58", "Cu 0.00 3.88 3.92", "Cu 0.00 7.40 4.30", "Cu 0.00 11.01 4.52", "Cu 0.00 14.65 4.62", "Cu 0.00 18.22 4.76", "Cu 1.26 2.01 5.03", "Cu 1.26 5.52 5.37", "Cu 1.26 9.13 5.65", "Cu 1.26 12.78 5.81", "Cu 1.26 16.37 5.96", "Cu 0.00 0.17 6.17", "Cu 0.00 3.66 6.48", "Cu 0.00 7.23 6.77", "Cu 0.00 10.89 6.98", "Cu 0.00 14.52 7.15", "Cu 0.00 18.05 7.35", "Cu 1.26 1.82 7.61", "Cu 1.26 5.35 7.88", "Cu 1.26 8.98 8.11", "Cu 1.26 12.64 8.30", "Cu 1.26 16.22 8.52", "Cu 0.00 0.00 8.78", "Cu 0.00 3.49 9.03", "Cu 0.00 7.07 9.25", "Cu 0.00 10.73 9.44", "Cu 0.00 14.36 9.67", "Cu 0.00 17.89 9.94", "Cu 1.26 1.65 10.20", "Cu 1.26 5.19 10.40", "Cu 1.26 8.82 10.57", "Cu 1.26 12.47 10.78", "Cu 1.26 16.05 11.07", "Cu 0.00 -0.17 11.38", "Cu 0.00 3.33 11.59", "Cu 0.00 6.93 11.74", "Cu 0.00 10.58 11.90", "Cu 0.00 14.18 12.18", "Cu 0.00 17.69 12.52", "Cu 1.26 1.49 12.79", "Cu 1.26 5.06 12.93", "Cu 1.26 8.69 13.03", "Cu 1.26 12.30 13.25", "Cu 1.26 15.83 13.63", "Cu 0.00 -0.37 13.97", "Cu 0.00 3.21 14.16", "Cu 0.00 6.83 14.23", "Cu 0.00 10.44 14.39", "Cu 0.00 13.97 14.70", "Cu 0.00 17.42 15.09", "Cu 1.26 1.35 15.33", "Cu 1.26 5.00 15.42", "Cu 1.26 8.62 15.45", "Cu 1.26 12.10 15.69", "Cu 1.26 15.45 16.26", "Cu 0.00 -0.59 16.54", "Cu 0.00 3.13 16.73", "Cu 0.00 6.86 16.77", "Cu 0.00 13.47 17.31", "Cu 0.00 10.88 17.38", "Cu 0.00 17.16 17.53", "Cu 1.26 1.20 17.76", "Cu 1.26 8.80 17.76", "Cu 1.26 5.01 17.82", "Cu 1.26 12.13 19.28", "Cu 1.26 -1.00 19.41", "Cu 1.26 3.19 19.48", "Cu 0.00 14.36 19.51", "Cu 1.26 16.51 19.54", "Cu 0.00 9.83 19.62", "Cu 1.26 7.48 19.70", "Cu 0.00 1.07 19.82", "Cu 0.00 5.35 19.85", "Cu 0.00 11.39 21.50", "Cu 1.26 13.56 21.51", "Cu 0.00 -1.74 21.57", "Cu 0.00 15.76 21.59", "Cu 1.26 9.13 21.65", "Cu 0.00 2.60 21.73", "Cu 0.00 6.93 21.78", "Cu 1.26 0.39 21.79", "Cu 1.26 4.73 21.84", "Cu 0.00 12.85 23.58", "Cu 1.26 10.66 23.61", "Cu 1.26 15.03 23.63", "Cu 1.26 -2.49 23.66", "Cu 0.00 8.45 23.73", "Cu 0.00 -0.34 23.80", "Cu 1.26 1.86 23.81", "Cu 1.26 6.23 23.83", "Cu 0.00 4.03 23.86", "Cu 1.26 12.14 25.66", "Cu 0.00 14.32 25.69", "Cu 0.00 9.95 25.70", "Cu 0.00 -3.21 25.73", "Cu 1.26 7.73 25.79", "Cu 1.26 -1.05 25.85", "Cu 0.00 5.51 25.88", "Cu 0.00 1.13 25.88", "Cu 1.26 3.31 25.91", "Cu 0.00 11.43 27.73", "Cu 1.26 13.60 27.76", "Cu 1.26 9.22 27.77", "Cu 0.00 15.79 27.80", "Cu 0.00 7.00 27.85", "Cu 0.00 -1.76 27.91", "Cu 1.26 4.78 27.94", "Cu 1.26 0.42 27.95", "Cu 0.00 2.60 27.98", "Cu 1.26 10.71 29.78", "Cu 0.00 8.50 29.82", "Cu 0.00 12.88 29.83", "Cu 1.26 15.07 29.84", "Cu 1.26 6.28 29.91", "Cu 1.26 -2.48 29.98", "Cu 0.00 -0.29 30.01", "Cu 0.00 4.07 30.04", "Cu 1.26 1.88 30.06", "Cu 0.00 10.01 31.81", "Cu 0.00 14.35 31.85", "Cu 1.26 7.80 31.86", "Cu 1.26 12.13 31.92", "Cu 0.00 5.60 31.99", "Cu 1.26 -1.03 32.05", "Cu 0.00 -3.23 32.07", "Cu 0.00 1.18 32.13", "Cu 1.26 3.35 32.15", "Cu 1.26 9.39 33.79", "Cu 1.26 13.66 33.82", "Cu 0.00 7.25 33.94", "Cu 1.26 4.91 34.03", "Cu 0.00 -1.77 34.10", "Cu 1.26 0.37 34.13", "Cu 0.00 11.54 34.16", "Cu 1.26 -3.98 34.23", "Cu 0.00 2.60 34.36", "Cu 0.00 9.72 35.82", "Cu 0.00 5.94 35.88", "Cu 0.00 13.53 35.88"]}, "run_times": ["search for the boundary's low forms, on the learned potential NEP89 (in LAMMPS) and the learned potential PET-MAD, 2 runs: 1,504 to 1,508 s each on 16 vCPUs (AMD EPYC).", "r²SCAN relaxation of the bulk, in our DFT code (1 atoms): 13 s on 16 vCPUs (AMD EPYC).", "r²SCAN relaxation of one form of the boundary, with single points of it and of the perfect crystal, in our DFT code, 5 runs (140 to 155 atoms): 495 to 948 s each on 32 vCPUs (AMD EPYC).", "r²SCAN single points of the bicrystal and the perfect crystal, in our DFT code, 3 runs (81 to 155 atoms): 185 to 306 s each on one H100.", "search for the weakest cut, on the learned potential PET-MAD (155 atoms): 170 s on 16 vCPUs (Intel Xeon).", "r²SCAN relaxation and single point of the cleaved cell, in our DFT code (155 atoms): 5,047 s on 32 vCPUs (AMD EPYC).", "PBEsol relaxation of the bulk, in our DFT code (1 atoms): 12 s on 16 vCPUs (AMD EPYC).", "PBEsol single points of the bicrystal and the perfect crystal, in our DFT code (155 atoms): 124 s on one H100.", "PBEsol single point of the cleaved cell, in our DFT code (155 atoms): 2,628 s on 32 vCPUs (AMD EPYC).", "RPBE relaxation of the bulk, in our DFT code (1 atoms): 13 s on 16 vCPUs (AMD EPYC).", "RPBE single points of the bicrystal and the perfect crystal, in our DFT code (81 atoms): 123 s on one H100.", "RPBE single point of the cleaved cell, in our DFT code (155 atoms): 1,670 s on 32 vCPUs (AMD EPYC).", "search for the perfect crystal's weakest flat cut, on the learned potential PET-MAD (62 atoms): 37 s on 8 vCPUs (AMD EPYC).", "r²SCAN relaxation and single point of the cleaved cell, in our DFT code (62 atoms): 41 s on one H100.", "r²SCAN relaxation and single point of the cleaved cell, in our DFT code (7 atoms): 127 s on 8 vCPUs (Intel Xeon)."]}